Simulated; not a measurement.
{"material": "amorphous W₇₆B₂₄", "nominal_atomic_percent": {"B": 24.0, "W": 76.0}, "how_its_cells_were_made": "The learned potential PET-MAD-S 1.6 cooled 6 melts of about 100 atoms (starting temperature 4500 K) at 120 K/ps, with its pressure corrected to DFT's, to 45% of their starting temperature, and then to 300 K in a few ps. VASP, in r²SCAN at one k-point, without spin, then relaxed each glass's atoms and volume at 0 K. So fast a quench leaves more disorder than a real glass has, and the composition may really crystallise or unmix.", "cells": 6, "density": {"method": "The volume that VASP's r²SCAN gave after the learned potential's quench.", "known_error": "Against 31 measured amorphous metals it was 3% high on average, and its root-mean-square error in a change was 9%.", "g_per_cm3": 17.0}, "resistivity": {"method": "Calculated by the Kubo–Greenwood formula, in r²SCAN without spin, by our plane-wave PAW DFT code, at 500 eV on a shifted 3×3×3 mesh. The formula's delta function is broadened to a half-width of 0.1 eV at 1/e of its height. The cells' conductivities are averaged over the axes and then over the cells. The structure is VASP's relaxed one, with no thermal motion, so the temperature enters only by the Fermi function. Spin–orbit coupling, localisation beyond the cell, and a real sample's impurities, voids and surfaces are left out.", "known_error": "It narrowly missed our bar on 93 measured amorphous metals with under 40% of Mn, Fe and Co. It was about 10% low on average, and the root-mean-square error of the logarithm was 26% (32% among films), against 53% for one constant. By a split made afterwards, the 71 that are based on transition metals give 21% against 28%, with 83% of clearly different pairs in the right order, where our bar is 85%. All ten that measure over 300 µΩ cm came out at 0.4 to 0.7 of that. Only one of the 93 held nitrogen, and none was a boride or phosphide of an early transition metal.", "numerical_tests": "In tests on other cells, a 4×4×4 mesh moved seven resistivities by −2 to +7%. In PBEsol, 200 atoms moved three glasses' by about 1%, and raised a better conductor's by 19%. Our own sum on VASP's matrix elements agreed within 3% in three cells, in r²SCAN and PBEsol.", "cautions": ["Some of these results are doubtful; see the notes after them."], "at_300_k_microohm_cm": 160.0, "its_standard_error_over_the_cells": 2.0, "by_cell_microohm_cm": {"1": 160.0, "2": 159.0, "3": 157.0, "4": 168.0, "5": 158.0, "6": 156.0}, "at_other_broadenings_microohm_cm": {"0.05 eV": 169.0, "0.2 eV": 155.0, "0.4 eV": 149.0}, "notes_on_the_results": {"cautions": ["In cells 1, 2 and 4, the program found no broadening at which the conductivity is level at 300 K.", "Among the checked alloys that were calculated at 100 to 200 µΩ cm, one constant did as well as this method (22%), so a small difference from another such alloy may not be real."]}}, "thermal_conductivity": {"method": "The electrons' part is from the same Kubo–Greenwood sums, in r²SCAN without spin, by our plane-wave PAW DFT code. The vibrations' part is by the harmonic theory of Allen and Feldman, in r²SCAN without spin, by our plane-wave PAW DFT code. That relaxed the atoms of cells 1 and 2 again, and found the force constants by perturbation theory, at 500 eV and Γ with the levels smeared by 0.2 eV. They were interpolated to 4×4×4 wavevectors, and the theory's delta function was given a standard deviation of 0.53 meV. The structure is frozen at every temperature. Anharmonicity and the long free paths of sound waves are left out.", "known_error": "It failed our check on 17 totals from laboratories, with a root-mean-square error of the logarithm of 44%, against 42% for a guess from one resistivity for all. Without one paper's three Fe–Sn films, whose values are indirect, those are 27 and 39%. By a split made afterwards, the seven non-magnetic ones, all bulk glasses of Zr or Pd, give 9 and 15%, but are too few to judge by. The electrons' part has the resistivity's error. In five non-magnetic glasses the vibrations' part was 0.4 to 0.8 of what the measured total leaves after the Wiedemann–Franz law. Only room temperature was compared.", "cautions": ["Some of these results are doubtful; see the notes after them."], "total_at_300_k_w_per_m_k": 5.2, "electrons_part_at_300_k_w_per_m_k": 4.64, "their_lorenz_number_v2_per_k2": 2.47e-08, "vibrations_part_at_300_k_w_per_m_k": 0.57, "total_by_temperature_w_per_m_k": {"100 K": 1.99, "150 K": 2.82, "200 K": 3.63, "250 K": 4.41, "300 K": 5.2, "400 K": 6.78, "500 K": 8.37, "600 K": 9.97}, "notes_on_the_results": {"cautions": ["In cell 2, some interpolated modes away from Γ are imaginary, and are left out."]}}, "thermopower": {"method": "The same Kubo–Greenwood sums, in r²SCAN without spin, by our plane-wave PAW DFT code.", "known_error": "It isn't converged in the mesh or the broadening, and halving or doubling that flipped its sign in about a third of 270 alloys. In three papers' nine glasses, eight of them based on Ca or Ga, its sign was right, and its root-mean-square error was 4 µV/K, against 6 for guessing zero. It didn't follow their changes with composition.", "at_300_k_microvolt_per_k": -3.1, "its_standard_error_over_the_cells": 2.0, "at_other_broadenings_microvolt_per_k": {"0.05 eV": -4.8, "0.2 eV": -2.7}}, "density_of_states": {"method": "Our sums over the same levels, in r²SCAN without spin, by our plane-wave PAW DFT code, each broadened by exp(−x²/s²) with s = 0.15 eV, and counting both spins.", "known_error": "It wasn't checked against measurements. A measured Sommerfeld coefficient is larger than the bare one, by the electrons' coupling to vibrations and spins.", "at_the_fermi_level_per_ev_and_atom": 0.48, "bare_sommerfeld_coefficient_mj_per_k2_and_mole_of_atoms": 1.1, "by_depth_below_the_fermi_level_per_ev_and_atom": {"0.5 eV": 0.54, "1 eV": 0.65, "1.5 eV": 0.74, "2 eV": 0.83, "2.5 eV": 0.9, "3 eV": 0.94, "3.5 eV": 0.94, "4 eV": 0.86, "4.5 eV": 0.71, "5 eV": 0.55, "5.5 eV": 0.47, "6 eV": 0.42, "6.5 eV": 0.37, "7 eV": 0.3, "7.5 eV": 0.16, "8 eV": 0.1}}, "thermodynamics": {"method": "Our harmonic sums over the modes of cells 1 and 2, in r²SCAN without spin, by our plane-wave PAW DFT code, at constant volume and with no part for electrons or spins.", "known_error": "They weren't checked against measurements. They leave out anharmonicity, expansion, the glass transition and the configurational entropy.", "heat_capacity_j_per_g_k": {"100 K": 0.0975, "150 K": 0.121, "200 K": 0.136, "250 K": 0.145, "300 K": 0.152, "400 K": 0.161, "500 K": 0.165, "600 K": 0.168}, "vibrational_entropy_at_300_k_j_per_k_and_mole_of_atoms": 30.4, "zero_point_energy_mev_per_atom": 43.9}, "run_times": ["r²SCAN ground state and Kubo–Greenwood sums in our DFT code, 6 runs (100 atoms): 147 to 168 s each on 16 vCPUs (AMD EPYC).", "r²SCAN relaxation, perturbation theory and Allen–Feldman sums in our DFT code, 2 runs (100 atoms): 595 to 607 s each on 16 vCPUs (AMD EPYC)."]}